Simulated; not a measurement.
{"formula": "Ga2GeSe", "space_group": "I-42d", "property": "Pockels effect", "method": {"name": "r²SCAN perturbation theory for χ⁽²⁾, the Raman tensors, the Born charges and the vibrations at Γ, in a clamped cell at 0 K and at low optical frequency", "program": "The DFT code, with our own scripts for combining those by Veithen, Gonze and Ghosez's formula", "known_error": "In our tests on three crystals whose gaps in r²SCAN are under 1.5 eV, CdSe's r was 0.9 times the measured one, GaAs's 1.4 times, and CuCl's had the wrong sign."}, "notes": ["r is in Voigt's notation, with x, y and z along a, b and c. Symmetry gives the entries that aren't listed, and all change sign in the inverted crystal.", "Each largest value is over all polarisations of the light and directions of the field. The field's sense, which isn't given, is the one that makes r positive, and its parts' signs follow that.", "A field E changes the refractive index n by −n³rE/2."], "structure": {"cell": {"a": 5.728, "c": 11.581}, "sites": [["Ga", "8d", 0.2283, 0.25, 0.125], ["Ge", "4a", 0, 0, 0], ["Se", "4b", 0, 0, 0.5]], "relaxed_in": "r²SCAN", "starting_structure": "a calculated one from the Alexandria database"}, "values": {"largest_r_pm_per_V": 4.84, "largest_n3r_pm_per_V": 208, "largest_n3r_over_the_permittivity_along_the_field_pm_per_V": 13.0, "of_the_largest_r": {"light_polarised": "at θ = 59° from z and φ = 45° from x", "field": "at θ = 47° from z and φ = 45° from x", "electrons_part_pm_per_V": 5.17, "ions_part_pm_per_V": -0.33, "clamped_permittivity_along_the_field": 16.0, "vibrations_that_give_most": [{"frequency_cm-1": 184, "part_pm_per_V": 0.22, "kinetic_energy": "69% on Se and 28% on Ga"}, {"frequency_cm-1": 297, "part_pm_per_V": -0.22, "kinetic_energy": "51% on Ga and 49% on Ge"}, {"frequency_cm-1": 286, "part_pm_per_V": -0.2, "kinetic_energy": "51% on Ge and 49% on Ga"}]}, "r_pm_per_V": {"r63": 4.51, "r41": 3.99}, "electrons_parts_pm_per_V": {"r63": 4.64, "r41": 4.4}, "ions_parts_pm_per_V": {"r63": -0.13, "r41": -0.41}, "refractive_indices_for_light_polarised": {"across c": 3.476, "along c": 3.57}}, "ground_state": {"method": "r²SCAN", "program": "dft", "energy_above_hull_meV_per_atom": 0, "magnetic_order": "none"}, "notes_on_the_results": {"notes": ["The electrons' response keeps r²SCAN's own gap, which is about 0.8 eV on its k-mesh, though a mesh can miss the band edges. The cell is clamped, as above its acoustic resonances, so the part that a piezoelectric strain adds is left out.", "The product n³r is largest for about the same light and field as r.", "The ratio of n³r to the clamped permittivity along the field is largest for about the same light and field as r.", "The remaining notes are on the crystal's structure and ground state.", "At its size, the gap in r²SCAN is typically 20 to 40% too narrow, by our tests, and can be under half the real one."]}, "run_times": {"this_property": ["r²SCAN DFPT Raman tensors and χ⁽²⁾ with their ground state (8 atoms, 4×4×4 k-mesh, 2,016-point k-mesh for the field's response in a reduced basis): 81 min on 32 vCPUs (AMD EPYC).", "r²SCAN DFPT Γ-point phonons, permittivity and Born charges with their ground state (8 atoms, 147 k-points, 256-point k-mesh for the field's response in a reduced basis): 8.1 min on 16 vCPUs (AMD EPYC).", "r²SCAN DFPT permittivity and Born charges with their ground state (8 atoms, 432 k-points, 2,184-point k-mesh for the field's response in a reduced basis): 10 min on 32 vCPUs (AMD EPYC).", "Together these used 51 vCPU-hours."]}}